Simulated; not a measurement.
{"material": "amorphous Ti₇₀Ca₂₄W₆", "nominal_atomic_percent": {"Ca": 24.0, "Ti": 70.0, "W": 6.0}, "how_its_cells_were_made": "The learned potential PET-MAD-S 1.6 cooled 6 melts of about 100 atoms (starting temperature 1700 to 1800 K) at 19 to 20 K/ps, with its pressure corrected to DFT's, to 45% of their starting temperature, and then to 300 K in a few ps. VASP, in r²SCAN at one k-point, without spin, then relaxed each glass's atoms and volume at 0 K. So fast a quench leaves more disorder than a real glass has, and the composition may really crystallise or unmix.", "caution": "Some of these results are doubtful; see the notes after them.", "cell": "Number 5 of 6. One cell's values scatter about the glass's.", "atoms_in_the_cell": {"Ca": 24, "Ti": 70, "W": 6}, "structure": {"method": "A learned potential's quench, relaxed in r²SCAN by VASP.", "cubic_cell_side_angstrom": 13.14, "positions_angstrom": {"Ca": [[0.74, 0.46, 9.56], [11.13, 11.04, 10.71], [7.42, 12.72, 2.16], [8.16, 10.31, 8.95], [8.19, 0.09, 11.84], [9.12, 10.61, 4.98], [1.05, 1.86, 6.06], [2.79, 12.1, 6.73], [10.54, 10.72, 1.31], [11.49, 0.17, 3.67], [6.33, 12.05, 6.4], [1.47, 2.18, 2.71], [11.39, 12.35, 7.17], [11.44, 3.98, 3.71], [12.6, 3.7, 0.32], [0.1, 13.04, 0.09], [1.2, 11.26, 3.77], [8.28, 1.03, 8.36], [11.02, 2.42, 10.66], [4.71, 1.35, 4.12], [4.82, 10.46, 3.53], [11.07, 3.5, 7.33], [9.69, 2.22, 1.14], [8.55, 1.89, 4.89]], "Ti": [[0.9, 9.86, 11.51], [5.47, 1.84, 0.78], [0.0, 5.5, 9.15], [2.28, 10.76, 9.41], [10.23, 6.41, 8.55], [10.83, 6.58, 5.82], [1.67, 7.74, 5.01], [7.61, 9.85, 12.66], [7.28, 3.34, 12.34], [12.16, 8.07, 9.85], [5.77, 6.12, 6.6], [7.16, 7.93, 4.59], [3.02, 12.28, 11.62], [3.87, 6.33, 1.86], [4.54, 3.64, 11.75], [5.78, 8.75, 6.87], [7.19, 7.03, 12.71], [7.28, 7.25, 8.85], [10.82, 8.88, 7.58], [0.3, 9.91, 7.85], [5.74, 11.29, 10.96], [6.16, 2.59, 9.81], [0.6, 5.22, 5.94], [4.27, 6.62, 12.03], [12.55, 6.83, 3.83], [1.04, 6.15, 1.9], [0.8, 6.27, 11.75], [2.92, 8.9, 7.18], [4.39, 7.43, 4.59], [2.72, 1.92, 12.86], [2.52, 4.63, 0.1], [5.06, 0.77, 11.77], [4.78, 4.42, 8.53], [2.0, 3.86, 8.19], [1.79, 7.94, 9.57], [3.43, 2.06, 9.8], [9.0, 4.79, 10.34], [7.82, 4.58, 8.05], [3.57, 9.36, 11.42], [9.49, 7.91, 0.62], [9.23, 5.22, 12.93], [5.54, 4.93, 4.03], [13.08, 8.75, 2.01], [9.24, 7.66, 10.92], [2.63, 5.29, 4.06], [12.17, 9.08, 5.22], [12.04, 8.25, 12.54], [1.28, 3.51, 10.97], [6.5, 6.88, 2.35], [4.88, 10.02, 8.89], [7.07, 3.5, 2.34], [13.11, 7.48, 7.25], [2.57, 8.46, 2.55], [11.48, 6.42, 1.3], [8.51, 7.71, 6.58], [8.16, 5.29, 5.2], [2.06, 7.99, 0.14], [5.04, 11.5, 0.34], [8.97, 5.68, 2.4], [4.49, 7.27, 9.04], [6.27, 3.47, 6.24], [6.38, 5.37, 10.62], [11.3, 5.87, 11.28], [4.73, 12.93, 9.19], [2.25, 10.6, 0.72], [4.69, 1.76, 7.41], [7.65, 9.25, 2.11], [5.03, 8.7, 0.6], [9.91, 7.96, 3.53], [4.15, 3.61, 2.09]], "W": [[3.71, 3.99, 6.01], [2.73, 6.22, 7.14], [6.09, 8.54, 10.86], [2.82, 5.33, 10.18], [3.34, 13.14, 1.03], [5.8, 4.98, 0.61]]}}, "density": {"method": "The volume that VASP's r²SCAN gave after the learned potential's quench.", "known_error": "Against 31 measured amorphous metals it was 3% high on average, and its root-mean-square error in a change was 9%.", "g_per_cm3": 3.96}, "resistivity": {"method": "Calculated by the Kubo–Greenwood formula, in r²SCAN without spin, by our plane-wave PAW DFT code, at 500 eV on a shifted 3×3×3 mesh. The formula's delta function is broadened to a half-width of 0.1 eV at 1/e of its height. The conductivity is averaged over the axes. The structure is VASP's relaxed one, with no thermal motion, so the temperature enters only by the Fermi function. Spin–orbit coupling, localisation beyond the cell, and a real sample's impurities, voids and surfaces are left out.", "known_error": "It narrowly missed our bar on 93 measured amorphous metals with under 40% of Mn, Fe and Co. It was about 10% low on average, and the root-mean-square error of the logarithm was 26% (32% among films), against 53% for one constant. By a split made afterwards, the 71 that are based on transition metals give 21% against 28%, with 83% of clearly different pairs in the right order, where our bar is 85%. All ten that measure over 300 µΩ cm came out at 0.4 to 0.7 of that. Only one of the 93 held nitrogen, and none was a boride or phosphide of an early transition metal.", "at_300_k_microohm_cm": 224.0, "at_other_broadenings_microohm_cm": {"0.05 eV": 223.0, "0.2 eV": 226.0, "0.4 eV": 212.0}, "notes_on_the_results": {"cautions": ["The ten checked alloys that were calculated at over 200 µΩ cm came out at 0.5 to 1.4 of their measured values, and mostly too low."]}}, "density_of_states": {"method": "Our sums over the same levels, in r²SCAN without spin, by our plane-wave PAW DFT code, each broadened by exp(−x²/s²) with s = 0.15 eV, and counting both spins.", "known_error": "It wasn't checked against measurements. A measured Sommerfeld coefficient is larger than the bare one, by the electrons' coupling to vibrations and spins.", "at_the_fermi_level_per_ev_and_atom": 1.1}, "notes_on_the_results": {"caution": ["Some or all of this alloy's cells have partly unmixed, into domains about as wide as a cell. So the values can depend on the cell's size, and needn't be a uniform glass's."]}, "run_times": ["r²SCAN ground state and Kubo–Greenwood sums in our DFT code (100 atoms): 485 s on 16 vCPUs (AMD EPYC)."]}